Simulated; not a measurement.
{"formula": "Ti5NbIn6", "space_group": "Immm", "property": "Bader charges", "method": {"name": "r²SCAN, with Bader's analysis of the density", "program": "our DFT code", "known_error": "In our tests on over 100 crystals, our DFT code's and VASP's mean charges of an element differed by 0.01 e in the median, and by about 0.3 e at most, in perchlorates, where our DFT code's match a calculation with all the electrons."}, "notes": ["Sites are numbered by element in the order of the structure's list, and are given only where an element's atoms differ by 0.05 e or more.", "A Bader charge is not an oxidation state: in a salt it's usually smaller, and in an alloy it also counts how the atoms share the space.", "Our own script averages the atoms' charges, and gives any maximum of the density on a bond between two like atoms of a non-metal or metalloid to those atoms.", "Electrons between the atoms, as in an electride, count as an atom's unless the density has a maximum there.", "The remaining notes are on the crystal's structure and ground state.", "r²SCAN can give a metal moments that are too large, or that the real one lacks, and can choose the wrong order."], "values": {"mean_charges_e": {"Ti": 0.89, "Nb": 0.19, "In": -0.77}, "charges_of_unlike_sites_e": {"Ti1": 0.82, "Ti2": 0.95, "Ti3": 0.87, "In1": -0.72, "In2": -0.8}, "mean_basin_volumes_Å3": {"Ti": 13.8, "Nb": 19.8, "In": 23.6}}, "structure": {"cell": {"a": 4.2, "b": 8.698, "c": 12.598}, "sites": [["Ti", "2a", 0, 0, 0], ["Ti", "4i", 0, 0, 0.3354], ["Ti", "4j", 0.5, 0, 0.1676], ["Nb", "2d", 0.5, 0, 0.5], ["In", "4h", 0, 0.2522, 0.5], ["In", "8l", 0, 0.2486, 0.167]], "relaxed_in": "r²SCAN", "starting_structure": "a calculated one from the Alexandria database"}, "ground_state": {"method": "r²SCAN", "program": "our DFT code", "energy_above_hull_meV_per_atom": 7, "magnetic_order": "antiferromagnetic"}, "run_times": {"this_property": ["Our DFT code, r²SCAN single point with Bader charges (24 atoms, 200 k-points, spin-polarised): 1.9 min on 16 vCPUs (AMD EPYC)."]}}